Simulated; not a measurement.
{"formula": "Na5AuCl4", "space_group": "I4/mmm", "property": "relaxed structure and formation energy", "method": {"name": "r²SCAN+rVV10", "program": "our DFT code"}, "notes": ["A learned potential took the relaxation's first steps, and DFT finished it. No distortion of lower symmetry was looked for, except any that an order of spins or orbitals brings, so the crystal may be unstable against one.", "The values with spin–orbit coupling rest on a further run, with no atom moved. All the others leave it out. In our tests on six compounds, our DFT code and VASP differed by 0.01 eV per atom on average in the coupling's effect on the formation energy.", "The hull is built from a list of measured and predicted phases of these elements, in the same method. Most of those were relaxed by a learned potential and then loosely by DFT, which in a few left the potential's cell as it was.", "In our tests the cohesive energies of 22 transition metals missed by 0.4 eV per atom on average, and a compound carries its elements' errors in proportion.", "A label such as Na1 counts that element's sites, in the structure's order.", "The formation energy is relative to bcc Na, fcc Au and Cl₂ molecules.", "Our list of phases has no other structure of this formula, so none was compared.", "In our tests on compounds of Rh, Ir, Pd, Pt or Au with oxygen or a halogen, the gap in r²SCAN+rVV10 was typically 30 to 50% narrower than HSE06's, which may itself be too wide."], "structure": {"cell": {"a": 3.988, "c": 28.305}, "sites": [["Na", "2a", 0, 0, 0], ["Na", "4e", 0, 0, 0.2005], ["Na", "4e", 0, 0, 0.3956], ["Au", "2b", 0, 0, 0.5], ["Cl", "4e", 0, 0, 0.102], ["Cl", "4e", 0, 0, 0.2986]], "relaxed_in": "r²SCAN+rVV10", "before_relaxation": {"source": "a guess, made by putting other elements into a known structure and scaling its cell", "space_group": "I4/mmm", "cell": {"a": 4.154, "c": 29.365}, "sites": [["Na", "2a", 0, 0, 0], ["Na", "4e", 0, 0, 0.2006], ["Na", "4e", 0, 0, 0.3964], ["Au", "2b", 0, 0, 0.5], ["Cl", "4e", 0, 0, 0.1018], ["Cl", "4e", 0, 0, 0.2987]]}}, "values": {"formation_energy_eV_per_atom": -1.703, "energy_above_hull_meV_per_atom": 74, "cohesive_energy_eV_per_atom": 3.18, "band_gap_eV": 2.31, "gap_is_direct": false, "least_direct_gap_eV": 3.1, "density_g_per_cm3": 3.35, "volume_Å3_per_atom": 22.51, "magnetic_order": "none", "formation_energy_with_spin_orbit_eV_per_atom": -1.69, "band_gap_with_spin_orbit_eV": 2.21, "least_direct_gap_with_spin_orbit_eV": 2.83, "dimensions_of_bonding": 3, "is_polar": false, "nearest_neighbours_Å": {"Na–Cl": 2.75, "Na–Au": 2.82}, "neighbours": {"Na1": "4 Au at 2.82 Å and 2 Cl at 2.89 Å", "Na2": "6 Cl (1 at 2.78, 1 at 2.79 and 4 at 2.82 Å) [NaCl₆ octahedron]", "Na3": "5 Cl (1 at 2.75 and 4 at 2.82 Å) and 1 Au at 2.96 Å", "Au": "6 Na (4 at 2.82 and 2 at 2.96 Å) [octahedron]", "Cl1": "6 Na (1 at 2.79, 4 at 2.82 and 1 at 2.89 Å)", "Cl2": "6 Na (1 at 2.75, 1 at 2.78 and 4 at 2.82 Å)"}, "shortest_distances_of_other_pairs_Å": {"Na–Na": 3.92, "Au–Au": 3.99}, "lowest_mixture_of_other_formulas": [{"formula": "NaCl", "space_group": "Fm-3m", "share_of_atoms": 0.8, "formation_energy_eV_per_atom": -2.147, "structure_is_from": "the Materials Project"}, {"formula": "NaAu", "space_group": "P6_3/mmc", "share_of_atoms": 0.2, "formation_energy_eV_per_atom": -0.297, "structure_is_from": "Alexandria"}], "energy_above_that_mixture_meV_per_atom": 74}, "notes_on_the_results": {"notes": ["Through its 2 Cl, Na1 shares corners with 10 Na (Na–Cl–Na 91 to 180°). Through its 6 Cl, Na2 shares edges with 12 Na, and corners with 6 Na (Na–Cl–Na 179 to 180°). Through its 5 Cl, Na3 shares edges with 8 Na, and corners with 9 Na (Na–Cl–Na 91 to 180°). That count leaves out Au.", "No moments survive from a start with parallel spins.", "The band gap is indirect, from the zone-boundary point k = (0.5, 0.5, 0) to the zone-boundary point k = (0.5, 0, 0.5). The least direct gap lies at the zone-boundary point k = (0.5, 0, 0.5). Here k is in the reciprocal axes of the conventional cell."], "on_the_method": {"known_error": "On compounds with a large volume per atom in our tests, it missed measured formation enthalpies by 0.06 eV per atom and volumes by 1.7% on average. Its competing phases and elements may have used any of our builds. Put on one zero, their energies agreed within 0.13 meV per atom in nine of ten, but about one magnetic run in fifty ended in another state."}}, "run_times": {"relaxation_and_ground_state": ["The learned potential PET-MAD, first guess at the structure, which DFT may not use (10 atoms): 14 s on 4 vCPUs (Intel Xeon).", "Our DFT code, r²SCAN+rVV10 single point, 3 runs (10 atoms): from 8 s (25 k-points) to 13 s (49 k-points, spin-polarised) on 4 vCPUs (Intel Xeon), summing to 30 s.", "Our DFT code, r²SCAN+rVV10 relaxation (10 atoms, 49 k-points, 4 steps): 11 s on 4 vCPUs (Intel Xeon).", "Our DFT code, r²SCAN+rVV10 single point with band energies, 2 runs (10 atoms, 49 k-points): 8 s (bands at 20 k-points) and 9 s (bands at 44 k-points) on 4 vCPUs (Intel Xeon).", "Our DFT code, r²SCAN+rVV10+SOC single point with band energies (10 atoms, 25 k-points, bands at 8 k-points): 7 s on 16 vCPUs (Intel Xeon).", "Together these used 6.7 vCPU-minutes."]}}